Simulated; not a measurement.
{"formula": "LaY3B24", "space_group": "Pmmm", "property": "optical response and colour of a metal", "method": {"name": "r²SCAN", "program": "dft", "known_error": "In our tests on 21 metals, its reflectance near 633 nm missed the measured one by 4 percentage points in the median, but by 19 to 28 in copper, TiN and AuAl₂, and in an earlier test by 38 in VN."}, "notes": ["The spectrum is that of independent particles, without local fields or spin–orbit coupling. The free electrons' damping isn't calculated, but taken as 0.1 eV. The transitions between bands are smeared by 0.1 eV, and their lifetimes, which would smooth peaks and dips, are left out.", "A reflectance is a flat surface's at normal incidence, and the colour is that of its mirror reflection in daylight. They and ε are means over polarisations. The film is free-standing and has that mean ε, and the sunlight is AM1.5G. The sphere is far smaller than the wavelength, and a value for a range is a mean over photon energy. The dip is the lowest clear local minimum from 390 to 750 nm, and its place is only rough.", "r²SCAN misplaces the f levels of La, so the transitions from or to them are unreliable.", "The lowest plasmon is taken as the first energy at which ε₁ rises through zero with an ε₂ under 2, or under 5 if that zero is sharp. The strongest peak of energy loss can lie far higher."], "structure": {"cell": {"a": 4.105, "b": 5.817, "c": 11.592}, "sites": [["La", "1a", 0, 0, 0], ["Y", "1c", 0, 0, 0.5], ["Y", "2r", 0, 0.5, 0.2468], ["B", "2k", 0.1991, 0.5, 0], ["B", "2l", 0.199, 0.5, 0.5], ["B", "4v", 0.5, 0.1497, 0.327], ["B", "4v", 0.5, 0.1508, 0.1765], ["B", "4v", 0.5, 0.3504, 0.425], ["B", "4v", 0.5, 0.3496, 0.0758], ["B", "4w", 0.199, 0, 0.2522]], "relaxed_in": "r²SCAN", "starting_structure": "a guess, made by putting other elements into another crystal's structure, and relaxing or resizing it with learned potentials"}, "values": {"unscreened_plasma_energy_of_free_electrons_eV": 5.53, "least_unscreened_plasma_energy_over_polarisations_eV": 5.34, "polarisation_of_plasmon_and_onset": "none, as they are those of the mean ε", "lowest_plasmon_eV": 1.88, "interband_onset_eV": null, "width_of_clear_window_above_plasmon_eV": 0.18, "reflectance_percent": {"450 nm": 27, "550 nm": 16, "633 nm": 6, "650 nm": 11}, "permittivity_at_633_nm": {"ε1": 1.1, "ε2": 1.2}, "dip_in_reflectance": {"wavelength_nm": 630, "reflectance_percent": 5}, "interband_ε2": {"0.5 eV": 13, "0.75 eV": 3.6, "1 eV": 1.7, "1.25 eV": 1.2, "1.5 eV": 0.86, "2 eV": 0.83, "3 eV": 6.7, "5 eV": 8.4}, "colour_CIELAB": {"L*": 45, "a*": -5, "b*": -22, "C*": 23}, "sunlight_absorbed_by_an_opaque_piece_percent": 43, "daylight_through_a_10_nm_film_percent": 78, "width_of_hyperbolic_range_eV": 0.0, "absorption_of_a_small_sphere_in_water_um2_per_um3": {"400 to 700 nm": 10, "700 to 1350 nm": 26}, "mean_interband_ε2_from_800_to_2500_nm": 2.9}, "ground_state": {"method": "r²SCAN", "program": "dft", "energy_above_hull_meV_per_atom": 11, "magnetic_order": "none"}, "notes_on_the_results": {"notes": ["The free electrons' plasma energy is 5.53 eV (5.6 along a, 5.3 along b and 5.6 along c). With the transitions between bands, the lowest plasmon lies at 1.88 eV, where the mean ε₁ rises through zero and ε₂, with the free electrons' part, is 1.1. By axis, the lowest plasmons are: 1.88 eV along a, 1.88 eV along b and 1.89 eV along c.", "Up to 8 eV, the mean ε₂ of the transitions between bands has a local peak of 10 at 3.4 eV. It is already over 1 at 0.3 eV, the lowest energy that is looked at, so no onset is given. But it falls under 1 higher up. Counting only energies below 5 eV, it stays there longest from 1.38 eV, and that stretch ends at 2.07 eV. It stays under 1 from the plasmon up to 2.07 eV, which is a clear window of 0.18 eV.", "At 633 nm, depending on the polarisation, it reflects 4% along a, 7% along b and 6% along c, a contrast of 3 points.", "Between 0.5 and 5 eV, a small sphere of it in water absorbs with its most prominent peak at 1.67 eV, where its cross-section for each volume is 134 μm² per μm³ and ε is −3.5 + 1.1i. The sphere's plasmon needs ε₁ near −3.5 and a small ε₂.", "From 6.46 eV to 6.94 eV, ε₁ is negative for one polarisation and positive for another. But to count as hyperbolic it has to be larger in size than ε₂ in both, and no such range is 0.05 eV wide. Within that stretch it comes nearest at 6.65 eV, where ε is −0.14 + 6.7i along a, 0.22 + 6.8i along b and −0.23 + 7.0i along c."]}, "run_times": {"this_property": ["r²SCAN single point with independent-particle optics (28 atoms, 216 k-points, 181 bands, k·p interpolation between the k-points): 58 s on 16 vCPUs (AMD EPYC)."]}}